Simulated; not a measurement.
{"formula": "Ba2CdIrO6", "space_group": "Fm-3m", "property": "Mössbauer parameters", "of": {"nucleus": "193Ir"}, "method": {"name": "r²SCAN", "program": "dft", "known_error": "These runs use the DFT code's usual PAW data, as the ground state did."}, "notes": ["The hyperfine field rests on the calculated magnetic order, leaves out its orbital and dipolar parts, which can be as large, and isn't given as a value. It has hardly been tested at this nucleus, and may be several times off.", "Spin–orbit coupling is left out, which can move the gradients at and beside Ir. In our tests it moved some heavy elements' by next to nothing, and Bi's in Bi₂Se₃ by over half.", "The gradients are those of the magnetic state, whose order, uneven filling of the orbitals or slight distortion can give a site a gradient or an asymmetry that the structure's symmetry forbids.", "The gradient at Ir depends on how its open d shell is filled, which spin–orbit coupling, left out here, can change. In our tests on four salts of Fe with nearly degenerate d orbitals, the splittings were mostly 1.6 to 3 times too large.", "The remaining notes are on the crystal's structure and ground state.", "With spin–orbit coupling a gap in r²SCAN is usually too narrow, so it needn't be nearer the real one than the gap without.", "The magnetic orders were compared without spin–orbit coupling, which is strong on Ir, and can change which is lowest.", "r²SCAN can choose the wrong magnetic order, or give one to a crystal that really has none."], "caution": "The crystal's structure or ground state is in some doubt; see the notes after the results.", "structure": {"cell": {"a": 8.332}, "sites": [["Ba", "8c", 0.25, 0.25, 0.25], ["Cd", "4a", 0, 0, 0], ["Ir", "4b", 0.5, 0.5, 0.5], ["O", "24e", 0.2685, 0, 0]], "relaxed_in": "r²SCAN", "starting_structure": "a calculated one from the Alexandria database"}, "values": {"sites": {"Ir": {"isomer_shift_mm_per_s": 0.86, "quadrupole_splitting_mm_per_s": 0.0, "Vzz_1e21_V_per_m2": 0.031, "asymmetry": 0, "Vzz_axis": "along ⟨100⟩ (towards a neighbouring O)", "contact_hyperfine_field_T": null}}}, "ground_state": {"method": "r²SCAN", "program": "dft", "energy_above_hull_meV_per_atom": 0, "magnetic_order": "antiferromagnetic"}, "notes_on_the_results": {"notes": ["The parameters are for atoms at rest. Velocities are for the γ ray of 73 keV. The splitting has the sign of eQVzz, for the ground level's tabulated quadrupole moment Q of +751 mb (Stone, IAEA, INDC(NDS)-0833, 2021).", "At Ir the calculation gives a contact hyperfine field of size 91.3 T.", "By Löwdin's projections in the DFT code, Ir's d orbitals hold 6.54 electrons, and dxy + dx²−y² − (dxz + dyz)/2 − dz² is 0.00, with z along the axis of Vzz. These counts move charge from anions to cations, so they compare only between sites with like neighbours, and to about 0.03 electron. A positive imbalance makes Vzz more positive, but uneven p orbitals, which aren't counted, often outweigh it.", "The isomer shift is against Ir metal, from the density at the nucleus by a straight line that is fitted to the measured shifts of 7 sites. So few sites make the known error itself unsure, and five of them are complex ions, which we calculated in salts of our own choice.", "The structure's symmetry would allow no gradient at Ir, but the magnetic order, or a distortion too slight to be shown, breaks that symmetry.", "The remaining notes are on the crystal's structure and ground state.", "Without a U, the gap in r²SCAN of a compound with moments on an open d shell can be several times too narrow."]}, "run_times": {"this_property": ["r²SCAN single point with electric field gradients (20 atoms, 150 k-points, spin-polarised): 44 s on 4 vCPUs (Intel Xeon).", "r²SCAN single point (20 atoms, 150 k-points, spin-polarised): 42 s on 16 vCPUs (Intel Xeon).", "Together these used 14 vCPU-minutes."]}}